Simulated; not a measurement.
{"formula": "SrCuAl2", "space_group": "R3m", "property": "orbital make-up of the electronic states", "method": {"name": "r²SCAN, with Löwdin's projections of the states", "program": "our DFT code", "known_error": "In our tests on 61 crystals, our DFT code and VASP agreed within 0.05 eV on a centre and 1 point on a share nine times in ten, but another choice of orbitals often changes a share by 10 to 60% of itself, and typically moves a centre by 0.1 eV, or by 0.3 for an early metal's d and 0.7 for a metal's p."}, "notes": ["Our DFT code projects the states on free atoms' orbitals, made orthogonal by Löwdin's method, and our own script averages over energy, so counts and shares are approximate.", "A shell's centre is the mean energy of the middle 80% of its filled states, over all its element's atoms, and its marks are the means around their 10% and 90% points. Its count includes its share of the bonds, so a formally empty shell has one too.", "Energies are from the Fermi level, and states are counted down to −12 eV, or −17 for Al 3p. A shell may have gaps between its marks, so its centre is a mean and needn't be a level. Weight in a distant band can pull a mark far out, and the centre too.", "Densities of states are of both spins, and are converged to about 5%, except beside narrow peaks and in dips. Those at the Fermi level are averaged over about 0.1 eV, so beside a steep edge they take in its tail.", "The rest of the states lies in shells that aren't named, such as most elements' outer s, or in no orbital, as between the atoms. Most metals' empty p shells aren't projected on, so their neighbours' counts and shares take in part of that weight.", "The empty d shell of Sr is projected on for the shares, and not for the counts.", "The d shell of Sr is wide enough to take in part of the neighbours' states, so its weight at the Fermi level can be too high."], "structure": {"cell": {"a": 4.273, "c": 17.411}, "sites": [["Sr", "3a", 0, 0, 0], ["Cu", "3a", 0, 0, 0.1838], ["Al", "3a", 0, 0, 0.5287], ["Al", "3a", 0, 0, 0.8015]], "relaxed_in": "r²SCAN", "starting_structure": "a calculated one from the Alexandria database"}, "values": {"filled_shells": {"Cu 3d": {"electrons_per_atom": 9.7, "centre_eV": -3.64, "lower_mark_eV": -4.3, "upper_mark_eV": -2.9}, "Al 3p": {"electrons_per_atom": 2.7, "centre_eV": -2.62, "lower_mark_eV": -6.4, "upper_mark_eV": -0.4}}, "states_at_the_fermi_level_per_eV_per_atom": 0.38, "mean_states_per_eV_per_atom_in_ranges_from_the_fermi_level": {"−1.5 to 0 eV": 0.47, "−0.3 to 0 eV": 0.48, "0 to 0.3 eV": 0.32, "0 to 1.5 eV": 0.41}, "shares_at_the_fermi_level_percent": {"Al 3p": 49, "Sr 4d": 34, "Cu 3d": 4, "the rest": 13}, "states_at_the_fermi_level_per_eV_per_atom_of_its_element": {"Sr 4d": 0.51, "Cu 3d": 0.067, "Al 3p": 0.37}}, "ground_state": {"method": "r²SCAN", "program": "our DFT code", "energy_above_hull_meV_per_atom": 56, "magnetic_order": "none"}, "notes_on_the_results": {"notes": ["Within 1.5 eV of the Fermi level the density of states, per eV and atom and averaged over about 0.1 eV, is highest (0.62) at +0.85 eV. It stays above half of that from +0.58 to +1.48 eV. Within 1.5 eV of the Fermi level it is lowest (0.29) at +0.25 eV.", "The remaining notes are on the crystal's structure and ground state.", "The crystal lies 56 meV per atom above another structure of this formula, one built by analogy with a form of MgCuAl₂, in space group Cmcm."]}, "run_times": {"this_property": ["Our DFT code, r²SCAN single point with density of states, 2 runs (4 atoms, 10×10×10 k-mesh, 18×18×18 k-mesh for the density of states): 20 to 23 s each on 16 vCPUs (Intel Xeon).", "Of these, the runs added for the analysis of the shells (methods run: r²SCAN) used 5.3 vCPU-minutes.", "Of these, the runs added for the analysis of the Fermi level (methods run: r²SCAN) used 6.1 vCPU-minutes.", "A calculation may also rest on runs that weren't added for it."]}}